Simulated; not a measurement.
{"formula": "Li2PaSnCl8", "space_group": "P-1", "property": "relaxed structure and formation energy", "method": {"name": "r²SCAN+rVV10", "program": "dft", "known_error": "On compounds of Pa to Cm in our tests, with or without rVV10, it missed over 50 measured formation enthalpies by 0.07 to 0.08 eV per atom and 147 volumes by 2.2% on average. Its competing phases and elements may have used any of our builds. Put on one zero, their energies agreed within 0.13 meV per atom in nine of ten, but about one magnetic run in fifty ended in another state."}, "notes": ["The values with spin–orbit coupling rest on a further run, with no atom moved and the spins started along c. All the others leave it out. With Pa to Cm we haven't tested the coupling's effect on the formation energy against measurement, and it can differ much between functionals and between programs.", "The hull is built from a list of measured and predicted phases of these elements, in the same method. Most of those were relaxed by a learned potential and then loosely by DFT, which in a few left the potential's cell as it was.", "In our tests the cohesive energies of Th to Cm missed by up to 1 eV per atom.", "A label such as Cl1 counts that element's sites, in the structure's order.", "Our list of phases has no other structure of this formula, so none was compared.", "Few compounds of Pa have been made, so a missing competing phase is likelier than usual.", "A partly filled 5f shell has several states in r²SCAN, and a calculation can end in one that is up to 0.1 eV per atom above the lowest, with another gap and another ranking of the magnetic orders.", "The moments on protactinium are the spins alone, without the orbital moment, which opposes the spin and is usually as large or larger. The real moments on protactinium, and their order, may be quite different, or they may vanish.", "Protactinium has no stable isotope, so this crystal is radioactive.", "With spin–orbit coupling a gap in r²SCAN+rVV10 is usually too narrow, so it needn't be nearer the real one than the gap without.", "r²SCAN+rVV10 can choose the wrong magnetic order, or give one to a crystal that really has none."], "caution": "Some of these results are doubtful; see the notes after them.", "values": {"formation_energy_eV_per_atom": -1.911, "energy_above_hull_meV_per_atom": 58, "cohesive_energy_eV_per_atom": 3.92, "band_gap_eV": 1.24, "gap_is_direct": true, "least_direct_gap_eV": 1.24, "density_g_per_cm3": 3.31, "volume_Å3_per_atom": 27.06, "magnetic_order": "ferromagnetic", "kind_of_order_is_decided_in_this_method": false, "net_moment_μB_per_formula_unit": 1.0, "formation_energy_with_spin_orbit_eV_per_atom": -1.907, "band_gap_with_spin_orbit_eV": 1.06, "dimensions_of_bonding": 3, "is_polar": false, "nearest_neighbours_Å": {"Li–Cl": 2.33, "Pa–Cl": 2.62, "Sn–Cl": 2.76}, "neighbours": {"Li": "4 Cl at 2.33 to 2.44 Å [LiCl₄ tetrahedron, angles 98 to 129°]", "Pa": "6 Cl (2 at 2.62, 2 at 2.64 and 2 at 2.71 Å) [PaCl₆ octahedron, angles 84 to 96°]", "Sn": "6 Cl (2 at 2.76, 2 at 2.85 and 2 at 2.91 Å) [SnCl₆ octahedron, angles 77 to 103°]", "Cl1": "1 Pa at 2.64 Å and 1 Sn at 2.85 Å", "Cl2": "1 Li at 2.44 Å, 1 Pa at 2.71 Å and 1 Sn at 2.91 Å", "Cl3": "1 Li at 2.36 Å and 1 Pa at 2.62 Å", "Cl4": "2 Li at 2.33 and 2.34 Å (82° apart) and 1 Sn at 2.76 Å"}, "shortest_distances_of_other_pairs_Å": {"Li–Li": 3.07}, "lowest_mixture_of_other_formulas": [{"formula": "PaCl4", "space_group": "I4_1/amd", "share_of_atoms": 0.417, "formation_energy_eV_per_atom": -2.295, "structure_is_from": "the Materials Project"}, {"formula": "LiCl", "space_group": "Fm-3m", "share_of_atoms": 0.333, "formation_energy_eV_per_atom": -2.126, "structure_is_from": "the Materials Project"}, {"formula": "SnCl2", "space_group": "Pnma", "share_of_atoms": 0.25, "formation_energy_eV_per_atom": -1.218, "structure_is_from": "the Materials Project"}], "energy_above_that_mixture_meV_per_atom": 58}, "structure": {"cell": {"a": 6.326, "b": 6.507, "c": 8.474, "alpha": 72.08, "beta": 90.1, "gamma": 78.72}, "sites": [["Li", "2i", 0.4561, 0.3586, 0.6737], ["Pa", "1a", 0, 0, 0], ["Sn", "1b", 0, 0, 0.5], ["Cl", "2i", 0.1142, 0.2347, 0.1786], ["Cl", "2i", 0.1017, 0.2594, 0.7047], ["Cl", "2i", 0.3873, 0.7487, 0.053], ["Cl", "2i", 0.4107, 0.7393, 0.5557]], "relaxed_in": "r²SCAN+rVV10", "before_relaxation": {"source": "a calculated one from the Alexandria database", "space_group": "P-1", "cell": {"a": 6.649, "b": 6.913, "c": 8.584, "alpha": 73.04, "beta": 89.73, "gamma": 78.55}, "sites": [["Li", "2i", 0.4578, 0.3614, 0.6734], ["Pa", "1a", 0, 0, 0], ["Sn", "1b", 0, 0, 0.5], ["Cl", "2i", 0.1151, 0.2153, 0.1814], ["Cl", "2i", 0.1348, 0.2201, 0.7167], ["Cl", "2i", 0.3594, 0.7451, 0.066], ["Cl", "2i", 0.3793, 0.725, 0.5495]]}}, "notes_on_the_results": {"notes": ["DFT reaches this structure both by itself and after a learned potential has taken the relaxation's first steps. No distortion of lower symmetry was looked for, except any that an order of spins or orbitals brings, so the crystal may be unstable against one.", "The lowest orders that were compared lie within 1 meV per magnetic atom of each other, so in this method the crystal would order only below about 10 K, if at all, unless other pairs of spins couple more strongly.", "Through its 4 Cl, Li shares an edge with 1 Li, and corners with 2 Pa and 3 Sn. Through its 6 Cl, Pa shares edges with 2 Sn, and corners with 4 Li. Through its 6 Cl, Sn shares edges with 2 Pa, and corners with 6 Li.", "The formation energy is relative to bcc Li, tetragonal Pa, grey Sn and Cl₂ molecules.", "The magnetic order is undecided, since the lowest states are too close to rank with confidence.", "The band gap is direct, at the zone-boundary point k = (0.5, 0, −0.5). Both edges of the gap belong to the majority spin. The valence bands are as high at the zone-boundary point k = (0, 0, 0.5), to within 0.01 eV. r²SCAN puts the filled 5f levels of protactinium too high and the empty ones too low, so the real gap may be much wider than r²SCAN's, as it was by 1.5 to 2 eV in our tests of three dioxides. Here k is in the reciprocal axes of the conventional cell."]}, "run_times": {"relaxation_and_ground_state": ["The learned potential PET-MAD, first guess at the structure, which DFT may not use (12 atoms): 10 s on 4 vCPUs (Intel Xeon).", "r²SCAN+rVV10 single point, 11 runs (spin-polarised): from 7 s (24 atoms, 12 k-points, light settings) to 36 s (12 atoms, 120 k-points) on 16 vCPUs (Intel Xeon), summing to 2.6 min.", "r²SCAN+rVV10 single point, 7 runs (12 atoms, 24 k-points, light settings): from 12 s to 19 s (spin-polarised) on 4 vCPUs (Intel Xeon), summing to 1.9 min.", "r²SCAN+rVV10 relaxation, 3 runs (12 atoms, spin-polarised): from 15 s (24 k-points, 2 steps) to 29 s (36 k-points, 7 steps) on 16 vCPUs (Intel Xeon), summing to 63 s.", "r²SCAN+rVV10 single point with band energies, 3 runs (12 atoms, spin-polarised): from 14 s (24 k-points, bands at 15 k-points) to 39 s (120 k-points, bands at 30 k-points) on 16 vCPUs (Intel Xeon), summing to 92 s.", "r²SCAN+rVV10+SOC single point with band energies, 2 runs (12 atoms, 24 k-points): 35 s (with a search for the band edges over many further k-points) and 39 s (bands at 15 k-points) on 16 vCPUs (Intel Xeon).", "Together these used 1.8 vCPU-hours."]}}